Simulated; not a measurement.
{"formula": "Y4ZnSe3", "space_group": "I4/mmm", "property": "relaxed structure and formation energy", "method": {"name": "r²SCAN", "program": "dft", "known_error": "On compounds other than oxides and halides in our tests, it missed measured formation enthalpies by 0.06 eV per atom and volumes by 1.6% on average. Its competing phases and elements may have used one too. Put on one zero, their energies agreed within 0.13 meV per atom in nine of ten, but about one magnetic run in fifty ended in another state."}, "notes": ["A learned potential took the relaxation's first steps, and DFT finished it. No distortion of lower symmetry was looked for, except any that an order of spins or orbitals brings, so the crystal may be unstable against one.", "The hull is built from a list of measured and predicted phases of these elements, in the same method. Most of those were relaxed by a learned potential and then loosely by DFT, which in a few left the potential's cell as it was.", "In our tests the cohesive energies of 22 transition metals missed by 0.4 eV per atom on average, and a compound carries its elements' errors in proportion.", "The states at the Fermi level are averaged over about 0.1 eV.", "A label such as Y1 counts that element's sites, in the structure's order.", "The formation energy is relative to hcp Y (ferromagnetic in r²SCAN, unlike the real metal; the moments lower that metal by about 40 meV per Y atom), hcp Zn and trigonal Se.", "Our list of phases has no other structure of this formula, so none was compared."], "structure": {"cell": {"a": 5.793, "c": 11.573}, "sites": [["Y", "4c", 0, 0.5, 0], ["Y", "4e", 0, 0, 0.2472], ["Zn", "2a", 0, 0, 0], ["Se", "2b", 0, 0, 0.5], ["Se", "4d", 0, 0.5, 0.25]], "relaxed_in": "r²SCAN", "before_relaxation": {"source": "a calculated one from the Alexandria database", "space_group": "I4/mmm", "cell": {"a": 5.81, "c": 11.588}, "sites": [["Y", "4c", 0, 0.5, 0], ["Y", "4e", 0, 0, 0.25], ["Zn", "2a", 0, 0, 0], ["Se", "2b", 0, 0, 0.5], ["Se", "4d", 0, 0.5, 0.25]]}}, "values": {"formation_energy_eV_per_atom": -1.635, "energy_above_hull_meV_per_atom": 13, "cohesive_energy_eV_per_atom": 4.83, "band_gap_eV": 0.0, "states_at_fermi_level_per_eV_per_atom": 0.34, "unenhanced_sommerfeld_coefficient_mJ_per_K2_per_mol_of_atoms": 0.81, "density_g_per_cm3": 5.63, "volume_Å3_per_atom": 24.27, "magnetic_order": "none", "dimensions_of_bonding": 3, "is_polar": false, "nearest_neighbours_Å": {"Y–Zn": 2.86, "Y–Se": 2.89}, "neighbours": {"Y1": "4 Se (2 at 2.89 and 2 at 2.90 Å) and 2 Zn at 2.90 Å", "Y2": "1 Zn at 2.86 Å and 5 Se (4 at 2.90 and 1 at 2.93 Å)", "Zn": "6 Y (2 at 2.86 and 4 at 2.90 Å) [octahedron]", "Se1": "6 Y (4 at 2.90 and 2 at 2.93 Å)", "Se2": "6 Y (2 at 2.89 and 4 at 2.90 Å)"}, "lowest_mixture_of_other_formulas": [{"formula": "Y6ZnSe5", "space_group": "C2/m", "share_of_atoms": 0.9, "formation_energy_eV_per_atom": -1.788, "structure_is_from": "Alexandria"}, {"formula": "YZn", "space_group": "Pm-3m", "share_of_atoms": 0.1, "formation_energy_eV_per_atom": -0.385, "structure_is_from": "the Materials Project"}], "energy_above_that_mixture_meV_per_atom": 13}, "notes_on_the_results": {"notes": ["Through its 4 Se, Y1 shares edges with 4 Y, and corners with 12 Y (Y–Se–Y 89 to 180°). Through its 5 Se, Y2 shares edges with 8 Y, and corners with 9 Y (Y–Se–Y 89 to 180°). That count leaves out Zn.", "The relaxed crystal is itself among the listed phases, one from Alexandria.", "No lower state came from starting with parallel spins."]}, "run_times": {"relaxation_and_ground_state": ["The learned potential PET-MAD, first guess at the structure, which DFT may not use (8 atoms): 13 s on 4 vCPUs (AMD EPYC).", "r²SCAN single point, 5 runs (8 atoms): from 9 s (200 k-points, light settings) to 16 s (432 k-points) on 4 vCPUs (AMD EPYC), summing to 61 s.", "r²SCAN relaxation (8 atoms, 200 k-points, 5 steps): 20 s on 4 vCPUs (AMD EPYC).", "r²SCAN single point with band energies (8 atoms, 245 k-points, bands at 105 k-points): 24 s on 4 vCPUs (AMD EPYC).", "Together these used 7.9 vCPU-minutes."]}}